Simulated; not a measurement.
{"formula": "BiMnSnO6", "space_group": "Pc", "property": "altermagnetism and spin splitting", "method": {"name": "r²SCAN+U (U = 1.7 eV on Mn)", "program": "The DFT code and BoltzTraP2 26.3.1", "known_error": "Its classing of a given order agreed with a second analysis for all 137 antiferromagnets in our tests, and r²SCAN overstated the largest splitting by 40% in the one metal that we set against photoemission (Yang et al., arXiv:2405.12575)."}, "notes": ["These values belong to the calculated collinear order, which may well not be the real one, and another order would have others.", "The remaining notes are on the crystal's structure and ground state.", "The ground state's two gaps alone don't show whether spin–orbit coupling has inverted the bands.", "r²SCAN+U can choose the wrong magnetic order, or give one to a crystal that really has none.", "With a U, an order of the d orbitals can distort a crystal far more than it really does."], "caution": "The crystal's structure or ground state is in some doubt; see the notes after the results.", "values": {"is_altermagnet": true, "largest_spin_moment_within_a_sphere_μB": 3.34, "wave_type": "d", "mean_splitting_in_the_top_1_eV_of_filled_states_eV": 0.205, "mean_splitting_in_the_bottom_1_eV_of_empty_states_eV": 0.12, "largest_splitting_in_those_filled_states_eV": 0.551, "largest_spin_polarisation_of_a_current_percent": null, "is_clearly_below_other_sorts_of_order": false, "best_other_order_less_best_altermagnet_meV_per_magnetic_atom": null}, "structure": {"cell": {"a": 4.759, "b": 4.764, "c": 10.564, "beta": 114.62}, "sites": [["Bi", "2a", 0, 0.2383, 0], ["Mn", "2a", 0.336, 0.2501, 0.3337], ["Sn", "2a", 0.6682, 0.2619, 0.6677], ["O", "2a", 0.0339, 0.4507, 0.8321], ["O", "2a", 0.3135, 0.078, 0.4947], ["O", "2a", 0.3673, 0.429, 0.1763], ["O", "2a", 0.6312, 0.0491, 0.8299], ["O", "2a", 0.6916, 0.4539, 0.5009], ["O", "2a", 0.9758, 0.0401, 0.1694]], "relaxed_in": "r²SCAN+U (U = 1.7 eV on Mn)", "starting_structure": "a calculated one from the Alexandria database"}, "ground_state": {"method": "r²SCAN+U", "program": "dft", "energy_above_hull_meV_per_atom": 108, "magnetic_order": "antiferromagnetic", "kind_of_order_is_decided_in_this_method": false}, "notes_on_the_results": {"notes": ["In the calculated order, spins are parallel out to 4.76 Å, and opposed in all of the Mn–Mn pairs at 5.79 Å and in all at 5.94 Å. The real crystal's pattern can be another.", "It is an altermagnet, of d-wave type. No translation or inversion takes one spin's atoms to the other's, but a glide reflection does. So the two spins' bands are split, with a sign that changes across two surfaces through Γ. Of the orders that were searched, the best that isn't an altermagnet came out no higher than it. That compares the best order of each sort on the structure and k-points of the search's rougher runs, and so leaves out what each gains by relaxing. An order that alternates from cell to cell is no altermagnet. For each of the 7 distinct ways to double the cell, the one that is most like this order was also run, with no atom moved from this order's own relaxed structure. The lowest of those, which alternates across the (1 1 −1) planes, lies within 4 meV per Mn of it, which is too close to rank.", "The splittings leave out spin–orbit coupling, and are between each band and the same band of the other spin at its k-point. A mean splitting is over a mesh of 1,009 k-points that is skewed to keep off the planes where symmetry allows no splitting. The largest splitting found in the top 1 eV of the filled states is 0.55 eV, between −0.73 and −0.18 eV from the Fermi level, at a point near k = (0.28, 0.27, 0.06). Bands are paired in order of energy, which understates a splitting where they cross. By BoltzTraP2, at 300 K and with one relaxation time for both spins, a current is polarised by up to 13%, one way roughly along [2 3 −1] and the other way roughly along [2 −3 −1]. The k-mesh may not resolve this, with under 0.05 states per eV per atom at the Fermi level. The figure isn't given as a value. Here k is in the reciprocal axes of the conventional cell.", "Its class and wave type belong to the distorted crystal, and can be others in space group P4_2nm, with which the relaxation began.", "The remaining notes are on the crystal's structure and ground state.", "The crystal's relaxation began in space group P4_2nm with 18 atoms in the primitive cell, and didn't keep that symmetry.", "The crystal comes out as a metal with its U, which suits insulators: a U favours moments, and an order of charges or orbitals that would open a gap can be missed."]}, "run_times": {"this_property": ["r²SCAN+U single point with band energies (18 atoms, 448 k-points, bands at 504 k-points, spin-polarised): 3.2 min on 16 vCPUs (AMD EPYC).", "BoltzTraP2, band interpolation and Boltzmann transport for one spin (18 atoms, 2 bands, 451 irreducible k-points): 3 s on 16 vCPUs (AMD EPYC).", "r²SCAN+U single point, 8 runs (spin-polarised): from 52 s (18 atoms, 192 k-points) to 82 s (36 atoms, 96 k-points) on 16 vCPUs (AMD EPYC), summing to 8.7 min.", "Together these used 3.2 vCPU-hours."]}}